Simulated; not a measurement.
{"formula": "Cr2(PO4)3", "space_group": "R-3", "property": "relaxed structure and formation energy", "method": {"name": "r²SCAN+U (U = 1 eV on Cr)", "program": "dft", "known_error": "On oxides and halides with a U in our tests, it missed measured formation enthalpies by 0.03 eV per atom and volumes by 1% on average. Its competing phases and elements may have used any of our builds. Put on one zero, their energies agreed within 0.13 meV per atom in nine of ten, but about one magnetic run in fifty ended in another state."}, "notes": ["A learned potential took the relaxation's first steps, and DFT finished it. No distortion of lower symmetry was looked for, except any that an order of spins or orbitals brings, so the crystal may be unstable against one.", "The hull is built from a list of measured and predicted phases of these elements, in the same method. Most of those were relaxed by a learned potential and then loosely by DFT, which in a few left the potential's cell as it was.", "The energies of the metals with a U, and of O₂, F₂ and Cl₂, each have a shift that is fitted to measured formation enthalpies.", "A label such as Cr1 counts that element's sites, in the structure's order.", "The formation energy is relative to Cr's fitted energy, black P (measured enthalpies usually start from red P or else from white P, which lies higher) and O₂'s fitted energy.", "r²SCAN+U can choose the wrong magnetic order, or give one to a crystal that really has none."], "caution": "Some of these results are doubtful; see the notes after them.", "structure": {"cell": {"a": 8.202, "c": 21.507}, "sites": [["Cr", "6c", 0, 0, 0.1399], ["Cr", "6c", 0, 0, 0.3552], ["P", "18f", 0.0028, 0.2832, 0.7493], ["O", "18f", 0.015, 0.1887, 0.0888], ["O", "18f", 0.0059, 0.8147, 0.1893], ["O", "18f", 0.0764, 0.2113, 0.6969], ["O", "18f", 0.0795, 0.2193, 0.4032]], "relaxed_in": "r²SCAN+U (U = 1 eV on Cr)", "before_relaxation": {"source": "a calculated one from the Materials Project", "space_group": "R-3", "cell": {"a": 8.41, "c": 21.997}, "sites": [["Cr", "6c", 0, 0, 0.1414], ["Cr", "6c", 0, 0, 0.3557], ["P", "18f", 0.0025, 0.2836, 0.7495], ["O", "18f", 0.0069, 0.1858, 0.0894], ["O", "18f", 0.0121, 0.8173, 0.1907], ["O", "18f", 0.0687, 0.2102, 0.6969], ["O", "18f", 0.0704, 0.2163, 0.4039]]}}, "values": {"formation_energy_eV_per_atom": -2.161, "energy_above_hull_meV_per_atom": 77, "band_gap_eV": 0.0, "states_at_fermi_level_per_eV_per_atom": 0.26, "unenhanced_sommerfeld_coefficient_mJ_per_K2_per_mol_of_atoms": 0.62, "density_g_per_cm3": 3.09, "volume_Å3_per_atom": 12.29, "magnetic_order": "ferromagnetic", "kind_of_order_is_decided_in_this_method": true, "net_moment_μB_per_formula_unit": 3.0, "dimensions_of_bonding": 3, "is_polar": false, "nearest_neighbours_Å": {"P–O": 1.53, "Cr–O": 1.85}, "neighbours": {"Cr1 and Cr2": "6 O at 1.85 to 1.89 Å [CrO₆ octahedron, angles 87 to 94°]", "P": "4 O at 1.53 Å", "O1, O2, O3 and O4": "1 P at 1.53 Å and 1 Cr at 1.85 to 1.89 Å (P–O–Cr 141 to 154°)"}, "lowest_mixture_of_other_formulas": [{"formula": "Cr2P4O13", "space_group": "P2_1/c", "share_of_atoms": 0.559, "formation_energy_eV_per_atom": -2.445, "structure_is_from": "the Materials Project"}, {"formula": "CrPO4", "space_group": "Imma", "share_of_atoms": 0.353, "formation_energy_eV_per_atom": -2.47, "structure_is_from": "the Materials Project"}, {"formula": "O2", "share_of_atoms": 0.088}], "energy_above_that_mixture_meV_per_atom": 77}, "notes_on_the_results": {"notes": ["The states at the Fermi level are averaged over about 0.1 eV. Its bands overlap so little that this average may be what gives it most of them, so they and the Sommerfeld coefficient are only rough.", "Through its 6 O, each Cr shares corners with 6 P. Through its 4 O, P shares corners with 4 Cr.", "Another structure of this formula, one from the Materials Project in space group R-3c, lies 4 meV per atom above the crystal, which counts as a tie, and its volume is about 2% larger.", "The Cr ions lie on a symmetry axis and, by a rough count from the net moment, may have their d level partly filled. Uniform strains that split it led to no clearly lower state, but no run started from a Jahn–Teller distortion that alternates from ion to ion. So r²SCAN+U could have missed a gap that needs such a distortion, or an order of the orbitals or charges.", "Occupations of the d shells' natural orbitals, out of 1 for each spin, with U = 1 eV on Cr: Cr1, majority 0.90, 0.68 × 2, 0.37 × 2 and minority 0.31 × 2, 0.18 × 2, 0.16; Cr2, majority 0.89 × 2, 0.53, 0.36 × 2 and minority 0.30 × 2, 0.18, 0.14 × 2.", "The electrons with a U may settle in several states, and this is the lowest that a search found in this cell.", "It has no gap, as the valence and conduction bands overlap, by at least 0.05 eV.", "The crystal comes out as a metal with its U, which suits insulators: a U favours moments, and an order of charges or orbitals that would open a gap can be missed."]}, "run_times": {"relaxation_and_ground_state": ["The learned potential PET-OMat, first guess at the structure, which DFT may not use (34 atoms): 10 s on 4 vCPUs (Intel Xeon).", "r²SCAN+U single point, 37 runs: from 6 s (34 atoms, 4×4×4 k-mesh, light settings) to 2.7 min (136 atoms, 16 k-points, spin-polarised, light settings) on 16 vCPUs, summing to 25 min.", "r²SCAN+U single point, 6 runs (34 atoms, 16 k-points, spin-polarised, light settings): 22 to 89 s each on 4 vCPUs (Intel Xeon), summing to 5.1 min.", "r²SCAN+U search for the lowest filling of the orbitals, 2 runs (34 atoms, 9 k-points, spin-polarised, light settings): 34 s to 1.7 min each on 4 vCPUs (Intel Xeon).", "r²SCAN+U relaxation, 6 runs (34 atoms, spin-polarised): from 30 s (4×4×4 k-mesh, 7 steps) to 8.1 min (120 k-points, 16 steps) on 16 vCPUs, summing to 14 min.", "r²SCAN+U single point with band energies, 5 runs (34 atoms, 6×6×6 k-mesh, spin-polarised): from 33 s (bands at 48 k-points) to 87 s (bands at 90 k-points) on 16 vCPUs, summing to 4.8 min.", "Together these used 12 vCPU-hours."]}}